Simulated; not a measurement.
{"series": "A free film of polar orthorhombic (Pca2₁) HfO2 with (111) faces, 5 layers of cations thick, at +1.5% biaxial strain", "what_changes": "what cancels the polarisation's bound charge", "about": "These values are gathered from the members' own records, and the series may have further members that aren't given here. A pair of members is compared in the methods that have both. The methods disagree on it if two put it in opposite orders, each by more than any stated margin, and it's otherwise too close to tell if one is within that margin. Signs are counted likewise. A percentage is null where the mean size is within the margin. Agreement between methods doesn't show that they're right.", "quantities": [{"quantity": "the film's gap, in eV", "methods_and_checks": [{"for": ["nothing"], "about": "Single points, in VASP unless another code is named, on r²SCAN+rVV10 structures that the learned potential PET-MAD searched, at 0 K with static nuclei. One-shot HSE06 is HSE06's energy and levels on r²SCAN+rVV10's orbitals, without self-consistency. The crystals' ionisation energies in HSE06, one-shot or self-consistent, against 9 from photoemission on oxides and GaN: 7% off on average (our mark is 10%), and 3 are too large in size; the changes between them are 71% off (mark 50%), and 24 of 27 go the right way. This missed our marks. A search with twice the effort, from another seed, found a lower form, by over 0.02 J/m², in 0 of 40 bare films that keep their phase. The largest gain was 0.00 J/m², or 0% of their mean surface energy. The records give the forms so found, but a film with no such start may have missed as much. One-shot gaps are wider than self-consistent ones by 10% in TiO2, 32% in CeO2, and within 5% of them in our other compounds that had both."}, {"for": ["1 × (OH⁻ added on the polarisation's positive face and H⁺ added on its negative one)"], "about": "Single points, in VASP unless another code is named, on r²SCAN+rVV10 structures that the learned potential PET-MAD searched, at 0 K with static nuclei. One-shot HSE06 is HSE06's energy and levels on r²SCAN+rVV10's orbitals, without self-consistency. The crystals' ionisation energies in HSE06, one-shot or self-consistent, against 9 from photoemission on oxides and GaN: 7% off on average (our mark is 10%), and 3 are too large in size; the changes between them are 71% off (mark 50%), and 24 of 27 go the right way. This missed our marks. A search with twice the effort, from another seed, found a lower form, by over 0.02 J/m², in 3 of 34 films with an ending or moved ions that keep their phase. The largest gain was 0.09 J/m², or 8% of their mean surface energy. The records give the forms so found, but a film with no such start may have missed as much. With hydrogen on the faces, the levels depend on which of several nearly tied arrangements is lowest. In 33 of our first 94 watered films with several forms, those within 0.1 eV of each other differed by over 0.5 eV in the vacuum's step, and by up to 1.9 eV, or 30% of an ionisation energy. One-shot gaps are wider than self-consistent ones by 10% in TiO2, 32% in CeO2, and within 5% of them in our other compounds that had both."}], "members": [{"member": "nothing", "note": "Its faces have over 11 μC/cm² of uncancelled charge.", "r²SCAN+rVV10": 2.95, "one-shot HSE06": 4.13}, {"member": "1 × (OH⁻ added on the polarisation's positive face and H⁺ added on its negative one)", "r²SCAN+rVV10": 4.55, "one-shot HSE06": 5.74}], "agreement": {"margin": 0.05, "one-shot HSE06 against r²SCAN+rVV10": {"on_each_member's_sign": {"agree": 2, "disagree": 0}, "on_each_pair's_order": {"agree": 1, "disagree": 0}, "mean_difference": 1.19, "mean_absolute_difference_as_percent_of_the_mean_size": 31.6, "mean_absolute_difference_in_changes_between_members_as_percent_of_their_mean_size": 0.6}}}, {"quantity": "the vacuum's level beside the polarisation's negative face, over that beside its positive one, in eV", "methods_and_checks": [{"for": ["nothing"], "about": "Single points, in VASP unless another code is named, on r²SCAN+rVV10 structures that the learned potential PET-MAD searched, at 0 K with static nuclei. One-shot HSE06 is HSE06's energy and levels on r²SCAN+rVV10's orbitals, without self-consistency. It hasn't been checked against measurements. A search with twice the effort, from another seed, found a lower form, by over 0.02 J/m², in 0 of 40 bare films that keep their phase. The largest gain was 0.00 J/m², or 0% of their mean surface energy. The records give the forms so found, but a film with no such start may have missed as much."}, {"for": ["1 × (OH⁻ added on the polarisation's positive face and H⁺ added on its negative one)"], "about": "Single points, in VASP unless another code is named, on r²SCAN+rVV10 structures that the learned potential PET-MAD searched, at 0 K with static nuclei. One-shot HSE06 is HSE06's energy and levels on r²SCAN+rVV10's orbitals, without self-consistency. It hasn't been checked against measurements. A search with twice the effort, from another seed, found a lower form, by over 0.02 J/m², in 3 of 34 films with an ending or moved ions that keep their phase. The largest gain was 0.09 J/m², or 8% of their mean surface energy. The records give the forms so found, but a film with no such start may have missed as much. With hydrogen on the faces, the levels depend on which of several nearly tied arrangements is lowest. In 33 of our first 94 watered films with several forms, those within 0.1 eV of each other differed by over 0.5 eV in the vacuum's step, and by up to 1.9 eV, or 30% of an ionisation energy."}], "members": [{"member": "nothing", "note": "Its faces have over 11 μC/cm² of uncancelled charge.", "r²SCAN+rVV10": 1.82, "r²SCAN": 1.82, "PBEsol": 1.65, "LDA": 1.64}, {"member": "1 × (OH⁻ added on the polarisation's positive face and H⁺ added on its negative one)", "r²SCAN+rVV10": -0.61, "r²SCAN": -0.62, "PBEsol": -0.56, "LDA": -0.54}], "agreement": {"margin": 0.05, "all methods": {"on_each_member's_sign": {"agree": 2, "disagree": 0}, "on_each_pair's_order": {"agree": 1, "disagree": 0}}, "r²SCAN against r²SCAN+rVV10": {"on_each_member's_sign": {"agree": 2, "disagree": 0}, "on_each_pair's_order": {"agree": 1, "disagree": 0}, "mean_difference": -0.005, "mean_absolute_difference_as_percent_of_the_mean_size": 0.4, "mean_absolute_difference_in_changes_between_members_as_percent_of_their_mean_size": 0.4}, "PBEsol against r²SCAN+rVV10": {"on_each_member's_sign": {"agree": 2, "disagree": 0}, "on_each_pair's_order": {"agree": 1, "disagree": 0}, "mean_difference": -0.06, "mean_absolute_difference_as_percent_of_the_mean_size": 9.1, "mean_absolute_difference_in_changes_between_members_as_percent_of_their_mean_size": 9.1}, "LDA against r²SCAN+rVV10": {"on_each_member's_sign": {"agree": 2, "disagree": 0}, "on_each_pair's_order": {"agree": 1, "disagree": 0}, "mean_difference": -0.055, "mean_absolute_difference_as_percent_of_the_mean_size": 10.3, "mean_absolute_difference_in_changes_between_members_as_percent_of_their_mean_size": 10.3}}}, {"quantity": "the polar shift in the film's middle, as a percentage of the crystal's", "methods_and_checks": [{"for": ["nothing"], "about": "Single points, in VASP unless another code is named, on r²SCAN+rVV10 structures that the learned potential PET-MAD searched, at 0 K with static nuclei. One-shot HSE06 is HSE06's energy and levels on r²SCAN+rVV10's orbitals, without self-consistency. It hasn't been checked against measurements. A search with twice the effort, from another seed, found a lower form, by over 0.02 J/m², in 0 of 40 bare films that keep their phase. The largest gain was 0.00 J/m², or 0% of their mean surface energy. The records give the forms so found, but a film with no such start may have missed as much."}, {"for": ["1 × (OH⁻ added on the polarisation's positive face and H⁺ added on its negative one)"], "about": "Single points, in VASP unless another code is named, on r²SCAN+rVV10 structures that the learned potential PET-MAD searched, at 0 K with static nuclei. One-shot HSE06 is HSE06's energy and levels on r²SCAN+rVV10's orbitals, without self-consistency. It hasn't been checked against measurements. A search with twice the effort, from another seed, found a lower form, by over 0.02 J/m², in 3 of 34 films with an ending or moved ions that keep their phase. The largest gain was 0.09 J/m², or 8% of their mean surface energy. The records give the forms so found, but a film with no such start may have missed as much. With hydrogen on the faces, the levels depend on which of several nearly tied arrangements is lowest. In 33 of our first 94 watered films with several forms, those within 0.1 eV of each other differed by over 0.5 eV in the vacuum's step, and by up to 1.9 eV, or 30% of an ionisation energy."}], "members": [{"member": "nothing", "note": "Its faces have over 11 μC/cm² of uncancelled charge.", "r²SCAN+rVV10": 76.0}, {"member": "1 × (OH⁻ added on the polarisation's positive face and H⁺ added on its negative one)", "r²SCAN+rVV10": 105.0}]}]}